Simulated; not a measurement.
{"formula": "SbTe2", "space_group": "P-3m1", "property": "one free layer's structure and bands, and the energy to peel it off the crystal", "method": {"name": "r²SCAN+rVV10", "program": "dft", "known_error": "In our tests its exfoliation energies lay within the wide scatter of measurements for three crystals and 35% under the one measurement for a fourth, and of gapless layers only graphene has been compared, whose work function it put 0.3 eV too low."}, "notes": ["The layer's values leave out spin–orbit coupling.", "The shortest contact between the crystal's layers is Te–Te.", "The layer was relaxed with about 14 Å of vacuum between its images, keeping its symmetry, and wasn't tested for distortions or unstable vibrations. Its cell is converged to about 0.3% by its stress, with any steps made between relaxations in fixed cells.", "The space group and the ground state are the bulk crystal's, as are the sizes of the errors in the later notes, though their warnings about the method hold for the layer too."], "caution": "Some of these results are doubtful; see the notes after them.", "values": {"exfoliation_energy_meV_per_Å2": 22.0, "exfoliation_energy_meV_per_atom": 108, "exfoliation_energy_from_a_better_stacking_meV_per_Å2": 23.9, "layer_band_gap_eV": 0.0, "layer_states_at_fermi_level_per_eV_per_atom": 0.63, "layer_work_function_eV": 5.19, "layer_magnetic_order": "none", "layer_thickness_between_outermost_nuclei_Å": 3.64, "layer_strain_when_freed_percent": -1.0, "layer_spacing_in_the_crystal_Å": 6.48, "shortest_contact_between_layers_Å": 3.66}, "structure": {"free_layer": {"layer_group_in_its_standard_setting": "p-3m1", "cell": {"a": 4.082, "b": 4.082, "gamma": 120.0}, "columns": ["element", "x", "y", "height_Å"], "atoms": [["Sb", 0.0, 0.0, 0.0], ["Te", 0.3333, 0.6667, -1.822], ["Te", 0.6667, 0.3333, 1.822]], "relaxed_in": "r²SCAN+rVV10"}, "bulk_crystal": {"cell": {"a": 4.123, "c": 6.481}, "sites": [["Sb", "1a", 0, 0, 0], ["Te", "2d", "1/3", "2/3", 0.2857]], "relaxed_in": "r²SCAN+rVV10", "starting_structure": "a calculated one from the Materials Project"}}, "ground_state": {"method": "r²SCAN+rVV10", "program": "dft", "energy_above_hull_meV_per_atom": 64, "magnetic_order": "none"}, "notes_on_the_results": {"notes": ["By an estimate from runs of rigid layers, the crystal would gain 1.8 meV/Å² by sliding its layers to another stacking."]}, "run_times": {"this_property": ["r²SCAN+rVV10 single point, 8 runs (3 atoms): from 8 s (196 k-points, cell with vacuum) to 31 s (1,960 k-points) on 4 vCPUs (AMD EPYC), summing to 2.5 min.", "r²SCAN+rVV10 single point, 13 runs (3 atoms, 1,960 k-points): 14 to 23 s each on 16 vCPUs (AMD EPYC), summing to 4.0 min.", "r²SCAN+rVV10 relaxation in a fixed cell, 3 runs (3 atoms, 196 k-points, cell with vacuum): from 12 s (4 steps) to 15 s (6 steps) on 4 vCPUs (AMD EPYC), summing to 39 s.", "r²SCAN+rVV10 single point with band energies (3 atoms, 196 k-points, bands at 115 k-points, cell with vacuum): 19 s on 4 vCPUs (AMD EPYC).", "Together these used 78 vCPU-minutes."]}}